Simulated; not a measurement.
{"formula": "C30H24Cl2CuN4O2", "space_group": "P-1", "property": "refractive index and optical absorption", "method": {"name": "r²SCAN+rVV10 by independent particles, moved to HSE06's gap, without excitons, local fields, phonons or spin–orbit coupling", "program": "dft", "known_error": "We have no test on magnets, and in our tests on 54 other crystals with direct gaps over 1.2 eV, it missed the refractive index measured below the gap by 3% on average."}, "notes": ["In a magnet one shift for all transitions is crude, and those within an ion's own shell, which colour many such crystals, are missing. Local fields, which are strong in a molecule or a molecular ion, would lower the index most along its bonds, and can halve the birefringence, though they hardly changed a carbonate's.", "The onsets share the error of HSE06's gap. In our tests on nine magnetic oxides of copper, HSE06's gap was always wider than the measured one, by 1.4 eV on average.", "Coordinates of k are in the reciprocal axes of the conventional cell.", "The remaining notes are on the crystal's structure and ground state.", "r²SCAN binds monovalent Cu in halides too weakly against divalent Cu and the metal, by 0.3 to 0.5 eV for each Cu atom in our tests against measurement. So it makes the real CuCl, CuBr and CuI unstable, and halides with less Cu too stable.", "Without a U, the gap in r²SCAN+rVV10 of a compound with moments on an open d shell can be several times too narrow.", "r²SCAN+rVV10 can choose the wrong magnetic order, or give one to a crystal that really has none."], "caution": "Some of these results are doubtful; see the notes after them.", "structure": {"cell": {"a": 7.996, "b": 9.058, "c": 9.518, "alpha": 75.15, "beta": 75.93, "gamma": 80.5}, "sites": [["N", "2i", 0.1043, 0.8254, 0.139], ["N", "2i", 0.2046, 0.5327, 0.9442], ["H", "2i", 0.05, 0.223, 0.3574], ["H", "2i", 0.1099, 0.2365, 0.5993], ["H", "2i", 0.1137, 0.5336, 0.7588], ["H", "2i", 0.1922, 0.347, 0.8556], ["H", "2i", 0.2242, 0.8625, 0.6485], ["H", "2i", 0.2806, 0.5717, 0.383], ["H", "2i", 0.3398, 0.4774, 0.7433], ["H", "2i", 0.3793, 0.9278, 0.1729], ["H", "2i", 0.3961, 0.2431, 0.0118], ["H", "2i", 0.4413, 0.937, 0.4129], ["H", "2i", 0.4474, 0.3133, 0.4293], ["H", "2i", 0.5102, 0.1562, 0.2412], ["Cu", "1a", 0, 0, 0], ["C", "2i", 0.0103, 0.8003, 0.406], ["C", "2i", 0.0449, 0.807, 0.5401], ["C", "2i", 0.1246, 0.6744, 0.9597], ["C", "2i", 0.1328, 0.8426, 0.2754], ["C", "2i", 0.1553, 0.6957, 0.1036], ["C", "2i", 0.2001, 0.8555, 0.5434], ["C", "2i", 0.2127, 0.4682, 0.8182], ["C", "2i", 0.2474, 0.5537, 0.1699], ["C", "2i", 0.2792, 0.4594, 0.0667], ["C", "2i", 0.2866, 0.8949, 0.2762], ["C", "2i", 0.3062, 0.5012, 0.3022], ["C", "2i", 0.3198, 0.8994, 0.4116], ["C", "2i", 0.3727, 0.3162, 0.0904], ["C", "2i", 0.3994, 0.3564, 0.3276], ["C", "2i", 0.4336, 0.267, 0.2224], ["O", "2i", 0.0402, 0.7659, 0.8783], ["Cl", "2i", 0.2703, 0.0541, 0.8672]], "relaxed_in": "r²SCAN+rVV10", "starting_structure": "a measured one from the Crystallography Open Database"}, "values": {"refractive_index_at_long_wavelengths": 1.83, "electronic_permittivity": 3.34, "refractive_index_at_589_nm": 1.9, "refractive_index_at_589_nm_by_polarisation": {"at 34° from a": 1.73, "at 31° from c": 1.93, "at 56° from a": 2.03}, "birefringence_at_long_wavelengths": 0.244, "birefringence_at_589_nm": 0.296, "abbe_number": null, "onset_of_direct_absorption_at_1_per_μm_eV": 3.07, "onset_above_band_gap_eV": 0.6, "onset_of_direct_absorption_at_10_per_μm_eV": 3.39, "direct_absorption_at_589_nm_per_μm": 0, "efficiency_of_an_ideal_solar_cell_0.5_μm_thick_by_direct_absorption_percent": 4.7}, "ground_state": {"method": "r²SCAN+rVV10", "program": "dft", "energy_above_hull_meV_per_atom": 224, "magnetic_order": "ferromagnetic", "kind_of_order_is_decided_in_this_method": false}, "notes_on_the_results": {"notes": ["Every transition is moved up by 1.16 eV, which makes the least direct gap 2.49 eV, as in HSE06. The band gap in HSE06 is 2.47 eV, and without phonons nothing is absorbed between the two.", "The transition across r²SCAN+rVV10's least direct gap, at the zone-boundary point k = (0, 0.5, 0), is forbidden or nearly so: its Kane energy 2|p|²/m is under 0.01 eV. The first transition at that point whose mean Kane energy is 1 eV or more lies 1.83 eV higher.", "Direct absorption that is under 1 per μm, but can still matter in a thick piece, begins at the least direct gap of 2.49 eV.", "Some polarisation reaches 1 per μm at 2.53 eV, but from 2.63 to 3.04 eV none does, and only at 3.32 eV do they all. The first polarisation lies at 43° from a and the last at 51° from a, 30° apart. In between, the strongest absorption falls back to 0.00 per μm, at 2.96 eV.", "Up to 9 eV, the mean ε₂, smoothed by 0.1 eV, has 5 peaks, of which the lowest in energy and the most prominent are 1.1 at 3.5 eV, 3.4 at 4.4 eV, 3.2 at 5.6 eV and 4.7 at 6.4 eV.", "The mean index rises by 0.0781 from 656 to 486 nm, for an Abbe number of 11.5, which doesn't count, since the crystal absorbs at or near those wavelengths.", "Sunlight (AM1.5G) offers 6.6 mA/cm² above the band gap of 2.47 eV, of which a film 500 nm thick on a mirror, with no reflection at its front, absorbs 2.4. With only the radiative loss of a perfect absorber with that gap, a film's efficiency would be 4.7%.", "A weaker band lies below the main absorption, and the onset at 1 per μm may be either's.", "The remaining notes are on the crystal's structure and ground state.", "The magnetic order is undecided, since the lowest states are too close to rank with confidence. The spins lie 8.0 Å or more apart and hardly couple, so they would be paramagnetic at all but the lowest temperatures.", "The gap depends on the order: in r²SCAN+rVV10 and on the same k-points, another state, with opposed spins and no net moment, has a gap that is 0.08 eV wider."]}, "run_times": {"this_property": ["HSE06 single point with band energies (63 atoms, 12 k-points, bands at 6 k-points, spin-polarised): 81 s on 32 vCPUs (Intel Xeon).", "r²SCAN+rVV10 single point with independent-particle optics (63 atoms, 64 k-points, 259 bands, k·p interpolation between the k-points, spin-polarised): 1.9 min on 16 vCPUs (AMD EPYC).", "r²SCAN+rVV10 single point with independent-particle optics (63 atoms, 64 k-points, 1 k-point for the optics, 76 empty bands, spin-polarised): 1.9 min on 16 vCPUs (AMD EPYC).", "Together these used 1.7 vCPU-hours."]}}